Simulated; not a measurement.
{"formula": "KScHBP2O9", "space_group": "P-1", "property": "elastic stiffness", "method": {"name": "r²SCAN, from the stresses under strains of about 1% with the atoms relaxed, at 0 K", "program": "dft", "known_error": "In our tests of r²SCAN on semiconductors and insulators without moments, the bulk modulus was typically 6% from the measured one (167 crystals), and the shear modulus 4%, mostly too high (57)."}, "notes": ["The constants are the independent ones, in Voigt's notation, with x along a and y in the plane of a and b.", "The first three moduli are a polycrystal's, as Hill's means of Reuss's and Voigt's bounds, and they give the sound speeds and the Debye temperature. The hydrostatic bulk modulus is a single crystal's, in the limit of zero pressure. The minimum conductivity is Cahill's estimate of what vibrations alone would carry in the same solid fully disordered, at high temperature, and isn't the crystal's.", "An elastically stable crystal can still have unstable vibrations.", "The remaining notes are on the crystal's structure and ground state.", "The gap in r²SCAN is typically 20 to 30% too narrow, by our tests."], "values": {"bulk_modulus_GPa": 57.9, "shear_modulus_GPa": 33.3, "young_modulus_GPa": 83.7, "poisson_ratio": 0.26, "elastically_stable": true, "elastic_constants_GPa": {"C11": 118, "C12": 33.7, "C13": 37.4, "C22": 79.8, "C23": 56.8, "C33": 102, "C44": 43.3, "C55": 37.0, "C66": 45.0, "C14": -12.8, "C15": 2.3, "C16": -1.4, "C24": -12.5, "C25": 7.3, "C26": -7.6, "C34": -20.4, "C35": 6.8, "C36": -10.1, "C45": -4.0, "C46": -5.9, "C56": -7.3}, "density_g_per_cm3": 2.79, "hydrostatic_bulk_modulus_GPa": 53.9, "bulk_modulus_bounds_GPa": [53.9, 61.8], "shear_modulus_bounds_GPa": [30.0, 36.5], "universal_anisotropy_index": 1.2, "bulk_over_shear_modulus": 1.74, "young_moduli_along_x_y_z_GPa": [100, 46.1, 55.9], "linear_compressibilities_along_x_y_z_per_TPa": [5.3, 8.17, 5.07], "longitudinal_sound_speed_km_per_s": 6.06, "transverse_sound_speed_km_per_s": 3.45, "mean_sound_speed_km_per_s": 3.84, "debye_temperature_K": 499, "minimum_lattice_thermal_conductivity_W_per_m_K": 1.4}, "structure": {"cell": {"a": 5.277, "b": 8.327, "c": 8.33, "alpha": 88.69, "beta": 79.77, "gamma": 86.8}, "sites": [["K", "2i", 0.2208, 0.3205, 0.119], ["Sc", "2i", 0.2201, 0.8027, 0.1983], ["H", "2i", 0.0911, 0.8741, 0.5222], ["B", "2i", 0.3909, 0.7289, 0.5613], ["P", "2i", 0.2868, 0.9427, 0.8068], ["P", "2i", 0.3073, 0.426, 0.7015], ["O", "2i", 0.0384, 0.998, 0.7445], ["O", "2i", 0.0614, 0.3646, 0.8], ["O", "2i", 0.2202, 0.8043, 0.4568], ["O", "2i", 0.2212, 0.8264, 0.952], ["O", "2i", 0.2432, 0.6059, 0.6647], ["O", "2i", 0.3732, 0.3387, 0.5353], ["O", "2i", 0.437, 0.0812, 0.8475], ["O", "2i", 0.4691, 0.8467, 0.6679], ["O", "2i", 0.4677, 0.5921, 0.2063]], "relaxed_in": "r²SCAN", "starting_structure": "a measured one from the Crystallography Open Database"}, "ground_state": {"method": "r²SCAN", "program": "dft", "energy_above_hull_meV_per_atom": 0, "magnetic_order": "none"}, "run_times": {"this_property": ["r²SCAN relaxation in a fixed cell for the elastic constants, 13 runs (30 atoms, 60 k-points): from 17 s (2 steps) to 42 s (8 steps) on 16 vCPUs (AMD EPYC), summing to 7.4 min."]}}